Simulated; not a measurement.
{"formula": "BaBiIO6", "space_group": "P312", "property": "effective masses", "method": {"name": "r²SCAN without spin–orbit coupling or phonons, as the bare bands' conductivity masses, averaged over each edge's carriers at 300 K", "program": "The DFT code and BoltzTraP2 26.3.1"}, "notes": ["A carrier's mass is the harmonic mean over directions.", "The distance to the next band is the least at one k-point, among the states within 0.1 eV of the edge.", "Spin–orbit coupling on its heavy atoms can change the masses markedly.", "Coordinates of k are in the reciprocal axes of the conventional cell.", "The remaining notes are on the crystal's structure and ground state.", "With spin–orbit coupling a gap in r²SCAN is usually too narrow, so it needn't be nearer the real one than the gap without."], "caution": "Some of these results are doubtful; see the notes after them.", "values": {"electron_mass_mₑ": 2.6, "electron_masses_by_direction_mₑ": {"in the ab plane": 2.5, "along c": 2.7}, "electron_density_of_states_mass_mₑ": 4.0, "effective_density_of_conduction_states_at_300_K_per_cm3": 2e+20, "conduction_bottom_at": "near k = (0.33, 0.33, 0.33)", "distance_to_the_next_conduction_band_eV": 0.32, "hole_mass_mₑ": 4.2, "hole_masses_by_direction_mₑ": {"in the ab plane": 3.3, "along c": 8.9}, "hole_density_of_states_mass_mₑ": 5.4, "effective_density_of_valence_states_at_300_K_per_cm3": 3.1e+20, "valence_top_at": "near k = (0.33, 0.33, 0.33)", "distance_to_the_next_valence_band_eV": 0.7}, "structure": {"cell": {"a": 5.776, "c": 5.441}, "sites": [["Ba", "1a", 0, 0, 0], ["Bi", "1d", "1/3", "2/3", 0.5], ["I", "1f", "2/3", "1/3", 0.5], ["O", "6l", 0.4042, 0.0593, 0.6995]], "relaxed_in": "r²SCAN", "starting_structure": "a calculated one from the Alexandria database"}, "ground_state": {"method": "r²SCAN", "program": "dft", "energy_above_hull_meV_per_atom": 32, "magnetic_order": "none"}, "notes_on_the_results": {"notes": ["HSE06 puts the conduction bottom at A, so the electrons' masses may differ from these.", "The remaining notes are on the crystal's structure and ground state.", "Without spin–orbit coupling, a wide gap in r²SCAN of an oxide of Bi is typically within about 10% of the measured edge of absorption."], "on_the_method": {"known_error": "We have no test on bands as narrow as its holes', whose masses depend strongly on the functional, and whose real carriers often hop as small polarons."}}, "run_times": {"this_property": ["r²SCAN single point with band energies, 3 runs (9 atoms, 80 k-points): from 9 s (bands at 1 k-point) to 19 s (bands at 52 k-points) on 4 vCPUs (Intel Xeon), summing to 39 s.", "r²SCAN single point with band energies, 3 runs (9 atoms, 80 k-points): from 9 s (bands at 239 k-points) to 36 s (bands at 320 k-points) on 16 vCPUs, summing to 60 s.", "BoltzTraP2, band interpolation and Boltzmann transport (9 atoms, 3 bands, 269 irreducible k-points): 6 s on 4 vCPUs (AMD EPYC).", "Together these used 19 vCPU-minutes."]}}